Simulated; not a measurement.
{"formula": "YNiPdSi2", "space_group": "I-4m2", "property": "electric field gradients and quadrupole couplings", "method": {"name": "r²SCAN", "program": "dft", "known_error": "In our tests on 74 crystals, 83 quadrupole couplings of various elements lay typically 10% from the measured ones, and within 25% four times in five, though small ones can be far off."}, "caution": "Some of these results are doubtful; see the notes after them.", "values": {"sites": null}, "structure": {"cell": {"a": 4.043, "c": 9.747}, "sites": [["Y", "2a", 0, 0, 0], ["Ni", "2c", 0, 0.5, 0.25], ["Pd", "2d", 0, 0.5, 0.75], ["Si", "4e", 0, 0, 0.3786]], "relaxed_in": "r²SCAN", "starting_structure": "a calculated one from the Open Quantum Materials Database"}, "ground_state": {"method": "r²SCAN", "program": "dft", "energy_above_hull_meV_per_atom": 32, "magnetic_order": "none"}, "notes_on_the_results": {"notes": ["The gradients are for atoms at rest. Vzz is the tensor's principal value of largest size, in 10²¹ V/m², and η its asymmetry. C_Q is the size of eQVzz/h, for ⁶¹Ni, which has spin 3/2 and Q = +162 mb (Stone, IAEA, INDC(NDS)-0833, 2021). None is given as a value, since a gradient at Ni didn't settle.", "The gradient at Ni didn't settle, since its Vzz of about +0.12 changes by 0.04 on a coarser mesh of k-points.", "Vzz at other sites: Y −0.15, Pd +0.94, Si +1.35.", "At another element's site that isn't called unsure, a coarser mesh of k-points may change the gradient by up to a quarter, or by 0.04 × 10²¹ V/m² where it is small."]}, "run_times": {"this_property": ["r²SCAN single point with electric field gradients, 2 runs (5 atoms): 23 s (2,304 k-points) and 40 s (4,800 k-points) on 4 vCPUs (AMD EPYC)."]}}